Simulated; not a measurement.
{"formula": "VWIrPt", "space_group": "Pmmm", "property": "relaxed structure and formation energy", "method": {"name": "r²SCAN", "program": "dft", "known_error": "On alloys and other crystals with few anions or none in our tests, it missed measured formation enthalpies by 0.05 eV per atom and volumes by 1.5% on average. Its competing phases and elements may have used any of our builds. Put on one zero, their energies agreed within 0.13 meV per atom in nine of ten, but about one magnetic run in fifty ended in another state."}, "notes": ["A learned potential took the relaxation's first steps, and DFT finished it. No distortion of lower symmetry was looked for, except any that an order of spins or orbitals brings, so the crystal may be unstable against one.", "The values with spin–orbit coupling rest on a further run, with no atom moved. All the others leave it out.", "The hull is built from a list of measured and predicted phases of these elements, in the same method. Most of those were relaxed by a learned potential and then loosely by DFT, which in a few left the potential's cell as it was.", "In our tests the cohesive energies of 22 transition metals missed by 0.4 eV per atom on average, and a compound carries its elements' errors in proportion.", "The states at the Fermi level are averaged over about 0.1 eV.", "The formation energy is relative to bcc V, bcc W, fcc Ir and fcc Pt.", "Our list of phases has no other structure of this formula, so none was compared."], "values": {"formation_energy_eV_per_atom": -0.429, "energy_above_hull_meV_per_atom": 61, "cohesive_energy_eV_per_atom": 6.79, "band_gap_eV": 0.0, "states_at_fermi_level_per_eV_per_atom": 0.49, "unenhanced_sommerfeld_coefficient_mJ_per_K2_per_mol_of_atoms": 1.16, "density_g_per_cm3": 17.91, "volume_Å3_per_atom": 14.42, "magnetic_order": "none", "list_of_orders": [{"order": "parallel spins (0.2 μB on V)", "energy_meV_per_magnetic_atom": -3.0}, {"order": "no moments", "energy_meV_per_magnetic_atom": 0}], "formation_energy_with_spin_orbit_eV_per_atom": -0.423, "band_gap_with_spin_orbit_eV": 0.0, "states_at_fermi_level_with_spin_orbit_per_eV_per_atom": 0.51, "dimensions_of_bonding": 3, "is_polar": false, "nearest_neighbours_Å": {"Ir–Pt": 2.72, "V–W": 2.72}, "neighbours": {"V": "4 W at 2.72 Å, 4 Pt at 2.73 Å and 4 Ir at 2.75 Å [cuboctahedron]", "W": "4 V at 2.72 Å, 4 Ir at 2.73 Å and 4 Pt at 2.75 Å [cuboctahedron]", "Ir": "4 Pt at 2.72 Å, 4 W at 2.73 Å and 4 V at 2.75 Å [cuboctahedron]", "Pt": "4 Ir at 2.72 Å, 4 V at 2.73 Å and 4 W at 2.75 Å [cuboctahedron]"}, "shortest_distances_of_other_pairs_Å": {"V–V": 3.82, "W–W": 3.82, "Ir–Ir": 3.82, "Pt–Pt": 3.82}, "lowest_mixture_of_other_formulas": [{"formula": "WIr", "space_group": "Pmma", "share_of_atoms": 0.5, "formation_energy_eV_per_atom": -0.301, "structure_is_from": "the Materials Project"}, {"formula": "VPt", "space_group": "Pmma", "share_of_atoms": 0.5, "formation_energy_eV_per_atom": -0.678, "structure_is_from": "the Materials Project"}], "energy_above_that_mixture_meV_per_atom": 61}, "structure": {"cell": {"a": 3.818, "b": 3.867, "c": 3.907}, "sites": [["V", "1a", 0, 0, 0], ["W", "1f", 0.5, 0.5, 0], ["Ir", "1g", 0, 0.5, 0.5], ["Pt", "1d", 0.5, 0, 0.5]], "relaxed_in": "r²SCAN", "before_relaxation": {"source": "a calculated one from the Alexandria database", "space_group": "Pmmm", "cell": {"a": 3.848, "b": 3.891, "c": 3.931}, "sites": [["V", "1a", 0, 0, 0], ["W", "1f", 0.5, 0.5, 0], ["Ir", "1g", 0, 0.5, 0.5], ["Pt", "1d", 0.5, 0, 0.5]]}}, "notes_on_the_results": {"notes": ["This is the lowest state found from 11 collinear starts. The list's distances and energies, per V, are from rougher runs with fewer k-points, on the structure relaxed from parallel spins. The differences below zero are too small for those runs to tell, and the lowest had no final run."]}, "run_times": {"relaxation_and_ground_state": ["The learned potential PET-OMat, first guess at the structure, which DFT may not use (4 atoms): 10 s on 4 vCPUs (AMD EPYC).", "r²SCAN single point, 18 runs: from 5 s (4 atoms, 640 k-points, light settings) to 30 s (8 atoms, 7×7×7 k-mesh, spin-polarised, light settings) on 4 vCPUs (AMD EPYC), summing to 3.6 min.", "r²SCAN single point (16 atoms, 160 k-points, spin-polarised, light settings): 11 s on 16 vCPUs (AMD EPYC).", "r²SCAN relaxation, 7 runs (4 atoms, 5 steps): from 10 s (640 k-points, spin-polarised) to 55 s (3,456 k-points, spin-polarised) on 16 vCPUs, summing to 2.8 min.", "r²SCAN single point with band energies (4 atoms, 686 k-points, bands at 559 k-points): 14 s on 4 vCPUs (AMD EPYC).", "r²SCAN single point with density of states (4 atoms, 2,662 k-points): 23 s on 4 vCPUs (AMD EPYC).", "r²SCAN+SOC single point with density of states (4 atoms, 2,662 k-points): 27 s on 16 vCPUs (AMD EPYC).", "Together these used 72 vCPU-minutes."]}}